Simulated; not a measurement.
{"formula": "Zn3Te2Se", "space_group": "Cc", "property": "quasiparticle band gap", "method": {"name": "G₀W₀ from r²SCAN, without phonons or spin–orbit coupling, but for the values that name the coupling", "program": "dft", "known_error": "In our tests on 16 semiconductors with heavy atoms, none an oxide, G₀W₀ from r²SCAN missed the measured band gap by 0.2 eV on average without spin–orbit coupling, and by 0.13 with it."}, "notes": ["For the gap with spin–orbit coupling, each band edge is moved as the coupling moves it in r²SCAN.", "The DFT code gives the quasiparticle levels, and our own scripts extrapolate them in plane waves and k-points and interpolate them onto a denser mesh of k-points."], "structure": {"cell": {"a": 7.269, "b": 12.589, "c": 7.265, "beta": 109.43}, "sites": [["Zn", "4a", 0, 0.0751, 0], ["Zn", "4a", 0.0044, 0.2396, 0.5187], ["Zn", "4a", 0.0268, 0.4165, 0.0199], ["Te", "4a", 0.3847, 0.0846, 0.1374], ["Te", "4a", 0.3854, 0.253, 0.6371], ["Se", "4a", 0.3853, 0.42, 0.1382]], "relaxed_in": "r²SCAN+rVV10", "starting_structure": "a calculated one from the Alexandria database"}, "values": {"band_gap_eV": 2.49, "gap_type": "direct", "valence_top_at": "Γ", "conduction_bottom_at": "Γ", "least_direct_gap_eV": 2.49, "numerical_error_eV": 0.07, "quasiparticle_weight_at_valence_top": 0.78, "quasiparticle_weight_at_conduction_bottom": 0.8, "gap_between_the_same_states_in_r²SCAN_eV": 1.76, "gap_between_the_same_states_with_bare_exchange_eV": 7.9, "band_gap_with_spin_orbit_eV": 2.28, "least_direct_gap_with_spin_orbit_eV": 2.28}, "ground_state": {"method": "r²SCAN+rVV10", "program": "dft", "energy_above_hull_meV_per_atom": 13, "band_gap_eV": 1.72, "band_gap_with_spin_orbit_eV": 1.51, "magnetic_order": "none"}, "notes_on_the_results": {"notes": ["G₀W₀ starts from r²SCAN without rVV10, whose gap on this structure is 1.76 eV.", "On 24 k-points, with the screening and the empty bands cut off at 100 eV, G₀W₀'s gap is an unconverged 2.49 eV. Extrapolating the mesh, from 8 and 24 points, changes that by +0.05 eV. Extrapolating the basis, by runs with harder PAW files and cutoffs of up to 260 eV on a coarser mesh, and by a remainder that is fitted to higher cutoffs in small cells, changes it by −0.05 eV. The numerical error is about ±0.07 eV, mostly from the basis."]}, "run_times": {"this_property": ["G₀W₀@r²SCAN quasiparticle energies with their ground state, 3 runs (12 atoms): from 23 s (4 k-points, 796 bands, 100 eV screening cutoff) to 46 s (4 k-points, 874 bands, 105 eV screening cutoff) on 4 vCPUs (Intel Xeon), summing to 1.9 min.", "G₀W₀@r²SCAN quasiparticle energies with their ground state, 2 runs (12 atoms): 18 s (4 k-points, 1,617 bands, 165 eV screening cutoff) and 34 s (24 k-points, 796 bands, 100 eV screening cutoff) on 16 vCPUs (AMD EPYC).", "G₀W₀@r²SCAN quasiparticle energies with their ground state (12 atoms, 4 k-points, 3,092 bands, 260 eV screening cutoff): 95 s on 60 vCPUs (AMD EPYC).", "r²SCAN+rVV10 single point with band energies (12 atoms, 36 k-points, bands at 6 k-points): 10 s on 4 vCPUs (AMD EPYC 9R45).", "r²SCAN single point, 2 runs (12 atoms): 22 s (5×5×5 k-mesh) and 29 s (36 k-points) on 4 vCPUs.", "r²SCAN single point with band energies, 2 runs (12 atoms, 36 k-points): 11 s (bands at 83 k-points) and 11 s (bands at 19 k-points) on 16 vCPUs (AMD EPYC).", "r²SCAN+SOC single point with band energies (12 atoms, 36 k-points, with a search for the band edges over many further k-points): 40 s on 16 vCPUs (Intel Xeon).", "Together these used 2.3 vCPU-hours."]}}